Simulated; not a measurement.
{"formula": "FeC4O4·2H2O", "space_group": "R-3", "property": "a calculation that gave no result", "of": {"calculation": "magnetocrystalline anisotropy", "settings": {"functional": "r2SCAN", "self-consistent": false}}, "method": {"name": "magnetocrystalline anisotropy, for the crystal as relaxed in r²SCAN+U+rVV10 (U = 2.5 eV on Fe)", "program": "dft"}, "notes": ["The remaining notes are on the crystal's structure and ground state.", "In our tests on oxides, the gap in r²SCAN with a U missed measured ones by 0.5 eV on average, and was about as often too wide as too narrow.", "r²SCAN+U+rVV10 can choose the wrong magnetic order, or give one to a crystal that really has none."], "caution": "The crystal's structure or ground state is in some doubt; see the notes after the results.", "structure": {"cell": {"a": 11.507, "c": 14.278}, "sites": [["Fe", "9d", 0.5, 0, 0.5], ["H", "18f", 0.0239, 0.2267, 0.039], ["H", "18f", 0.0626, 0.1718, 0.1297], ["C", "18f", 0.0296, 0.4324, 0.9791], ["C", "18f", 0.0571, 0.5647, 0.9468], ["O", "18f", 0.0125, 0.8336, 0.9067], ["O", "18f", 0.0168, 0.6184, 0.3785], ["O", "18f", 0.0251, 0.8187, 0.2156]], "relaxed_in": "r²SCAN+U+rVV10 (U = 2.5 eV on Fe)", "starting_structure": "a measured one from the Crystallography Open Database"}, "ground_state": {"method": "r²SCAN+U+rVV10", "program": "dft", "energy_above_hull_meV_per_atom": 213, "magnetic_order": "ferrimagnetic", "kind_of_order_is_decided_in_this_method": false}, "notes_on_the_results": {"notes": ["The anisotropy is not settled, since the spins' response to spin–orbit coupling comes out unstable. An unstable response may be the method's fault, or the calculated collinear order may be no minimum.", "The remaining notes are on the crystal's structure and ground state.", "The magnetic order is undecided, since the lowest states are too close to rank with confidence.", "The gap depends on the order: in r²SCAN+U+rVV10 and on the same k-points, another state, with opposed spins and no net moment, has a gap that is 0.18 eV wider."]}, "run_times": {"this_calculation": ["r²SCAN single point with force-theorem magnetic anisotropy, stopped by an error, 3 runs (45 atoms, 3×3×3 k-mesh, spin-polarised): 2.3 to 6.5 min each on 16 vCPUs (AMD EPYC), summing to 11 min."]}}